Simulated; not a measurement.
{"material": "amorphous SiO₂/largely crystalline HfO₂ with an oxide layer of 50% Sr and 50% Ta", "family": "dipole layers between amorphous silica and largely crystalline hafnia", "design": {"dopant": "Ta", "codopant": "Sr", "share": 50}, "added_cations_1e14_per_cm2": {"Sr": 3.63, "Ta": 3.63}, "method": "Learned potentials made this structure. NEP89 quenched the two films, and PET-MAD relaxed them, and then, with every mass set to 25 u, melted the middle of the stack at 5000 K, held it at 3200 K for 4.5 ps, cooled it to 1400 K in 9 ps and then to 100 K, and relaxed it. r²SCAN at 500 eV (PAW, Γ point, dipole correction) then relaxed it for up to 12 steps, towards 0.12 eV/Å. Atoms tagged 0 stayed where the potentials put them, and those tagged 2 moved as one body. The undoped stacks' and crystalline oxides' values were calculated beforehand in the DFT code, with the same PAW files. A threshold shift is the vacuum step of a blank, which is the same stack with a layer of HfO₂, less this stack's.", "check_against_measurements": "This method missed its check: for six elements, differences between mean shifts were 0.32 V off, where 0.25 was allowed and predicting no change gives 0.44. That supports a large change's direction, and not its size. The other quantities are unchecked. Measured with Sr alone, in other stacks: the most negative of five caps of unknown dose (Kirsch et al., Applied Physics Letters, 2008), whose shifts were 0.25 to 0.6 V in size (Sivasubramani et al., VLSI Symposium 2007).", "limits": "There is no silicon channel, gate metal or fixed charge, and the layer was put at the interface by hand. The potentials have no explicit long-range electrostatics. PET-MAD's energies favour large dipoles more than r²SCAN's do, so it probably exaggerates differences between layers. The slab's free faces can set its gap. The melt's height is fixed by an assumed volume for each oxide, which the added thickness mostly repeats.", "note": "This is one small glass. Its step scatters from glass to glass by 0.6 to 1.2 V, depending on the layer, so only the mean of many is a prediction. A state's shares are as the DFT code divides it among the atoms, and another division would give other shares.", "zero_of_the_shifts": "The blank only adds HfO₂ to HfO₂, which should shift nothing, yet its vacuum step lies 0.26 ± 0.05 V from that of the stack with no layer, for an unknown cause. So the zero of these shifts is unsure by about that much, and those from the blank were mostly more negative than the measured ones.", "threshold_shift_of_all_cells_V": {"mean": -0.627, "standard_error": 0.074, "cells": 128, "mean_from_the_stack_with_no_layer": -0.362}, "r2SCAN": {"vacuum_step_hafnia_less_silica_eV": 0.114, "slab_gap_eV": 3.957, "highest_filled_state_shares": {"O": 0.95, "Si": 0.0, "Hf": 0.05, "Sr": 0.0, "Ta": 0.0}, "lowest_empty_state_shares": {"O": 0.65, "Si": 0.18, "Hf": 0.05, "Sr": 0.1, "Ta": 0.03}, "threshold_shift_V": -1.453, "largest_force_left_eV_per_angstrom": 0.031, "dopants": {"Sr": {"effective_coordination_number": 5.56, "oxygen_bond_angstrom": 2.595, "share_of_its_oxygens_on_Si": 0.43, "share_of_its_oxygens_on_Hf": 0.7}, "Ta": {"effective_coordination_number": 4.98, "oxygen_bond_angstrom": 1.939, "share_of_its_oxygens_on_Si": 0.1, "share_of_its_oxygens_on_Hf": 0.86}}, "Si_O_Si_bridges": 44, "oxygens_on_one_Si": 8, "O_O_bonds": 0}, "structure_from_the_learned_potentials": {"cell_angstrom": [10.5, 10.5, 30.0], "elements": "O Si O O O O Si O O O Si O O O Si O O Si O Si O Si O O O Si O Si Si O Si Si O O O O Si O O O O O Si O O O O O Si Si Si Si O O O O O O O O Si O O Si Si Si O O Si O Si O Hf O O O Hf Hf Hf O O O Hf Hf O O O Hf Hf O O Hf O O O O Hf O O Hf Hf Hf O O O O O O Hf O Hf O O O O O Hf O Hf Hf O Hf O Hf O O O O O O Hf O Hf O O O O O Hf Hf O O O O O O Sr O O O Sr O Sr Ta O Ta O Ta O O Sr O O O O Ta", "tags": "1010111101100101101110101000101111011100001000010010101001000001011011002222222111221221121211111221122211222111212121212121212122112212121112111111111111111111111111", "positions_angstrom": [[8.083, 0.776, 13.48], [9.276, 6.598, 9.008], [0.596, 8.576, 14.204], [2.996, 5.014, 5.29], [8.83, 3.335, 10.237], [0.068, 0.814, 12.655], [1.316, 5.782, 12.267], [2.32, 1.077, 13.72], [1.563, 6.036, 7.022], [0.261, 4.821, 11.435], [1.614, 1.049, 12.27], [9.256, 2.443, 7.575], [2.486, 1.594, 9.015], [4.624, 9.01, 11.618], [8.118, 1.306, 7.464], [8.615, 0.768, 10.937], [8.243, 4.493, 12.45], [5.619, 5.34, 8.562], [2.318, 10.28, 11.487], [3.812, 10.061, 10.725], [1.257, 5.403, 13.832], [3.418, 9.474, 7.545], [6.593, 2.519, 11.086], [8.483, 7.932, 8.489], [5.45, 1.292, 13.099], [4.455, 5.193, 5.993], [5.246, 6.572, 5.631], [1.819, 4.564, 6.358], [6.746, 1.529, 14.026], [4.248, 5.209, 7.651], [5.174, 2.098, 11.716], [1.814, 2.874, 9.76], [9.082, 6.843, 13.308], [2.883, 5.673, 11.752], [0.328, 7.123, 8.954], [0.874, 7.336, 12.038], [9.127, 0.242, 12.364], [2.952, 4.022, 9.787], [0.644, 3.569, 8.862], [4.739, 2.2, 7.708], [10.146, 8.079, 6.58], [4.772, 8.794, 6.969], [10.179, 7.936, 13.041], [6.522, 4.073, 8.042], [7.016, 1.912, 6.43], [3.622, 9.763, 9.147], [6.17, 6.789, 8.089], [4.437, 1.079, 10.751], [5.922, 2.996, 6.951], [5.887, 7.631, 6.716], [7.851, 2.007, 10.249], [8.675, 8.676, 7.064], [4.402, 3.512, 11.933], [8.685, 10.321, 7.112], [1.55, 2.349, 11.276], [0.257, 4.085, 6.255], [2.465, 3.141, 6.879], [9.216, 9.119, 12.287], [2.119, 8.528, 7.398], [7.323, 1.287, 8.879], [10.026, 3.853, 7.708], [3.101, 0.407, 6.812], [5.366, 3.873, 5.691], [9.174, 4.637, 11.17], [0.922, 7.451, 7.46], [7.738, 4.524, 13.997], [6.66, 5.756, 14.089], [9.201, 5.213, 8.109], [3.863, 4.667, 10.93], [5.172, 5.357, 10.152], [3.167, 1.871, 7.56], [7.318, 8.254, 6.226], [9.712, 2.423, 23.18], [8.357, 9.427, 24.64], [3.107, 5.923, 24.65], [8.357, 5.923, 24.642], [9.725, 5.922, 23.173], [7.056, 4.17, 24.279], [9.725, 9.424, 23.171], [2.1, 1.927, 20.406], [7.288, 4.346, 19.916], [6.937, 3.117, 14.158], [1.81, 7.673, 24.28], [7.062, 7.674, 24.271], [9.671, 0.757, 18.824], [8.299, 0.687, 22.69], [5.907, 2.425, 24.708], [0.3, 4.938, 15.488], [10.048, 7.751, 19.923], [3.049, 4.166, 22.699], [1.689, 1.698, 17.544], [1.802, 0.675, 24.287], [3.813, 4.364, 18.881], [4.404, 9.384, 21.102], [9.458, 6.117, 21.076], [4.431, 1.546, 18.715], [2.858, 3.974, 20.616], [0.655, 2.423, 24.71], [5.578, 4.171, 22.895], [3.712, 8.805, 17.283], [5.954, 2.931, 19.483], [4.473, 5.924, 23.178], [0.329, 4.171, 22.897], [5.917, 5.928, 24.7], [4.477, 5.378, 16.261], [9.627, 2.409, 20.917], [3.061, 7.675, 22.696], [5.577, 0.677, 22.895], [4.46, 2.425, 23.187], [1.467, 7.338, 20.13], [3.604, 0.618, 20.277], [4.105, 5.92, 21.054], [5.918, 9.422, 24.701], [2.932, 9.594, 19.092], [5.588, 7.675, 22.884], [10.153, 8.542, 17.974], [7.056, 0.676, 24.279], [4.105, 7.172, 18.604], [4.472, 9.425, 23.179], [0.667, 8.623, 16.255], [3.098, 2.426, 24.668], [3.302, 7.743, 20.457], [8.3, 4.164, 22.691], [9.333, 4.458, 19.873], [0.666, 5.927, 24.704], [1.007, 4.169, 19.974], [3.106, 9.426, 24.652], [4.481, 2.591, 21.02], [0.329, 0.678, 22.896], [3.048, 0.687, 22.701], [6.077, 6.691, 15.783], [1.697, 4.736, 16.917], [1.804, 4.17, 24.286], [8.349, 2.425, 24.659], [4.652, 8.04, 15.559], [0.339, 7.674, 22.887], [7.578, 8.053, 15.997], [8.312, 7.676, 22.686], [8.666, 0.684, 20.508], [0.565, 2.178, 19.053], [9.614, 9.422, 21.021], [0.665, 9.421, 24.703], [7.989, 7.988, 19.127], [9.599, 6.017, 18.618], [10.076, 6.78, 16.105], [7.05, 5.984, 17.389], [6.801, 6.657, 20.689], [8.869, 4.414, 15.125], [0.122, 0.176, 15.885], [8.679, 6.078, 10.439], [3.163, 9.002, 13.682], [6.554, 0.945, 15.496], [8.799, 1.888, 16.515], [5.177, 1.306, 16.895], [2.23, 7.333, 16.877], [1.642, 1.319, 15.694], [0.602, 2.829, 15.308], [8.514, 7.213, 17.441], [9.69, 3.369, 18.201], [6.883, 1.321, 20.05], [7.121, 7.4, 12.118], [3.7, 1.733, 15.9], [6.413, 2.648, 17.535], [2.446, 9.777, 16.039], [5.29, 10.017, 17.366], [3.208, 5.626, 17.51]]}, "structure_after_r2SCAN": {"cell_angstrom": [10.5, 10.5, 30.0], "elements": "O Si O O O O Si O O O Si O O O Si O O Si O Si O Si O O O Si O Si Si O Si Si O O O O Si O O O O O Si O O O O O Si Si Si Si O O O O O O O O Si O O Si Si Si O O Si O Si O Hf O O O Hf Hf Hf O O O Hf Hf O O O Hf Hf O O Hf O O O O Hf O O Hf Hf Hf O O O O O O Hf O Hf O O O O O Hf O Hf Hf O Hf O Hf O O O O O O Hf O Hf O O O O O Hf Hf O O O O O O Sr O O O Sr O Sr Ta O Ta O Ta O O Sr O O O O Ta", "tags": "1010111101100101101110101000101111011100001000010010101001000001011011002222222111221221121211111221122211222111212121212121212122112212121112111111111111111111111111", "positions_angstrom": [[8.073, 0.842, 13.459], [9.276, 6.598, 9.008], [0.687, 8.697, 14.16], [2.996, 5.014, 5.29], [8.824, 3.359, 10.26], [0.076, 0.874, 12.671], [1.324, 5.85, 12.255], [2.348, 1.217, 13.701], [1.563, 6.036, 7.022], [0.269, 4.861, 11.442], [1.615, 1.114, 12.276], [9.256, 2.443, 7.575], [2.486, 1.594, 9.015], [4.607, 9.044, 11.626], [8.118, 1.306, 7.464], [8.651, 0.786, 10.921], [8.256, 4.586, 12.47], [5.619, 5.34, 8.562], [2.306, 10.338, 11.489], [3.791, 10.085, 10.731], [1.278, 5.538, 13.832], [3.418, 9.474, 7.545], [6.596, 2.502, 11.102], [8.483, 7.932, 8.489], [5.458, 1.324, 13.147], [4.455, 5.193, 5.993], [5.246, 6.572, 5.631], [1.819, 4.564, 6.358], [6.77, 1.62, 14.054], [4.248, 5.209, 7.651], [5.175, 2.106, 11.75], [1.822, 2.885, 9.754], [9.173, 6.907, 13.342], [2.877, 5.686, 11.72], [0.328, 7.123, 8.954], [0.882, 7.396, 11.98], [9.139, 0.295, 12.375], [2.972, 4.018, 9.765], [0.644, 3.569, 8.862], [4.739, 2.2, 7.708], [10.146, 8.079, 6.58], [4.772, 8.794, 6.969], [10.25, 8.014, 13.036], [6.522, 4.073, 8.042], [7.016, 1.912, 6.43], [3.622, 9.763, 9.147], [6.17, 6.789, 8.089], [4.43, 1.098, 10.774], [5.922, 2.996, 6.951], [5.887, 7.631, 6.716], [7.857, 2.017, 10.258], [8.675, 8.676, 7.064], [4.406, 3.526, 11.934], [8.685, 10.321, 7.112], [1.535, 2.395, 11.263], [0.257, 4.085, 6.255], [2.465, 3.141, 6.879], [9.244, 9.174, 12.305], [2.119, 8.528, 7.398], [7.323, 1.287, 8.879], [10.026, 3.853, 7.708], [3.101, 0.407, 6.812], [5.366, 3.873, 5.691], [9.183, 4.668, 11.187], [0.922, 7.451, 7.46], [7.734, 4.626, 14.014], [6.673, 5.875, 14.104], [9.201, 5.213, 8.109], [3.861, 4.671, 10.926], [5.171, 5.353, 10.141], [3.167, 1.871, 7.56], [7.318, 8.254, 6.226], [9.735, 2.818, 23.189], [8.38, 9.822, 24.649], [3.13, 6.318, 24.659], [8.38, 6.318, 24.651], [9.748, 6.317, 23.182], [7.079, 4.566, 24.288], [9.748, 9.819, 23.18], [2.141, 2.293, 20.4], [7.325, 4.702, 19.914], [6.929, 3.219, 14.106], [1.833, 8.068, 24.289], [7.085, 8.069, 24.28], [9.717, 1.123, 18.852], [8.322, 1.082, 22.699], [5.93, 2.82, 24.717], [0.285, 5.143, 15.492], [10.044, 8.139, 19.899], [3.072, 4.56, 22.708], [1.688, 1.964, 17.532], [1.826, 1.07, 24.296], [3.871, 4.682, 18.887], [4.432, 9.759, 21.114], [9.479, 6.504, 21.064], [4.466, 1.888, 18.707], [2.907, 4.349, 20.637], [0.678, 2.818, 24.718], [5.601, 4.566, 22.904], [3.75, 9.098, 17.328], [5.976, 3.32, 19.441], [4.496, 6.318, 23.186], [0.352, 4.566, 22.906], [5.94, 6.323, 24.709], [4.468, 5.635, 16.257], [9.665, 2.802, 20.917], [3.084, 8.07, 22.705], [5.6, 1.072, 22.904], [4.484, 2.82, 23.196], [1.469, 7.786, 20.135], [3.646, 0.992, 20.294], [4.111, 6.292, 21.058], [5.941, 9.817, 24.71], [2.995, 9.948, 19.098], [5.611, 8.07, 22.892], [10.152, 8.85, 17.913], [7.079, 1.071, 24.288], [4.087, 7.471, 18.618], [4.495, 9.82, 23.188], [0.7, 8.849, 16.219], [3.122, 2.821, 24.677], [3.313, 8.124, 20.474], [8.323, 4.559, 22.7], [9.375, 4.816, 19.892], [0.689, 6.322, 24.713], [1.066, 4.549, 19.968], [3.129, 9.821, 24.66], [4.526, 2.97, 21.011], [0.352, 1.073, 22.905], [3.071, 1.082, 22.71], [6.094, 6.888, 15.781], [1.707, 5.015, 16.905], [1.827, 4.565, 24.295], [8.372, 2.82, 24.668], [4.712, 8.29, 15.606], [0.362, 8.069, 22.896], [7.61, 8.231, 15.898], [8.335, 8.07, 22.695], [8.688, 1.082, 20.531], [0.614, 2.547, 19.052], [9.603, 9.795, 21.015], [0.688, 9.816, 24.712], [7.981, 8.329, 19.081], [9.611, 6.359, 18.621], [10.093, 7.0, 16.102], [7.054, 6.266, 17.406], [6.834, 7.01, 20.709], [8.853, 4.542, 15.156], [0.155, 0.392, 15.836], [8.68, 6.096, 10.436], [3.272, 9.216, 13.762], [6.628, 1.13, 15.559], [8.838, 2.139, 16.597], [5.208, 1.595, 16.913], [2.256, 7.613, 16.878], [1.676, 1.54, 15.696], [0.639, 3.051, 15.287], [8.528, 7.499, 17.424], [9.744, 3.738, 18.191], [6.92, 1.711, 20.014], [7.195, 7.474, 12.194], [3.738, 1.963, 15.88], [6.43, 2.984, 17.494], [2.481, 10.022, 16.042], [5.317, 10.31, 17.409], [3.212, 5.916, 17.513]]}, "run_times": ["melt and quench of 2 cells with the learned potential PET-MAD, 64 runs (166 atoms): 3,141 to 6,192 s each on 4 vCPUs (AMD EPYC).", "r²SCAN relaxation, 128 runs (166 atoms): 117 to 1,399 s each on 16 vCPUs (AMD EPYC, Intel Xeon).", "HSE06 single point, 4 runs (166 atoms): 472 to 750 s each on 16 vCPUs (AMD EPYC, Intel Xeon)."]}